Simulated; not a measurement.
{"formula": "BaMgCdCl6", "space_group": "P-31c", "property": "relaxed structure and formation energy", "method": {"name": "r²SCAN+rVV10", "program": "dft"}, "notes": ["A learned potential took the relaxation's first steps, and DFT finished it. No distortion of lower symmetry was looked for, except any that an order of spins or orbitals brings, so the crystal may be unstable against one.", "The hull is built from a list of measured and predicted phases of these elements, in the same method. Most of those were relaxed by a learned potential and then loosely by DFT, which in a few left the potential's cell as it was.", "The formation energy is relative to bcc Ba, hcp Mg, hcp Cd and Cl₂ molecules.", "Our list of phases has no other structure of this formula, so none was compared.", "The gap of a halide in r²SCAN+rVV10 is typically 25 to 35% too narrow, by our tests."], "structure": {"cell": {"a": 6.657, "c": 13.11}, "sites": [["Ba", "2b", 0, 0, 0], ["Mg", "2c", "1/3", "2/3", 0.25], ["Cd", "2d", "2/3", "1/3", 0.25], ["Cl", "12i", 0.0133, 0.3775, 0.1385]], "relaxed_in": "r²SCAN+rVV10", "before_relaxation": {"source": "a calculated one from the Alexandria database", "space_group": "P-31c", "cell": {"a": 6.752, "c": 13.384}, "sites": [["Ba", "2b", 0, 0, 0], ["Mg", "2c", "1/3", "2/3", 0.25], ["Cd", "2d", "2/3", "1/3", 0.25], ["Cl", "12i", 0.0144, 0.377, 0.1399]]}}, "values": {"formation_energy_eV_per_atom": -2.188, "energy_above_hull_meV_per_atom": 41, "cohesive_energy_eV_per_atom": 3.66, "band_gap_eV": 5.07, "gap_is_direct": true, "least_direct_gap_eV": 5.07, "density_g_per_cm3": 3.21, "volume_Å3_per_atom": 27.95, "magnetic_order": "none", "dimensions_of_bonding": 3, "is_polar": false, "nearest_neighbours_Å": {"Mg–Cl": 2.51, "Cd–Cl": 2.62, "Ba–Cl": 3.07}, "neighbours": {"Ba": "6 Cl at 3.07 Å [BaCl₆ octahedron]", "Mg": "6 Cl at 2.51 Å [MgCl₆ octahedron, angles 85 to 97°]", "Cd": "6 Cl at 2.62 Å [CdCl₆ octahedron, angles 81 to 97°]", "Cl": "1 Mg at 2.51 Å, 1 Cd at 2.62 Å and 1 Ba at 3.07 Å"}, "shortest_distances_of_other_pairs_Å": {"Mg–Cd": 3.84}, "lowest_mixture_of_other_formulas": [{"formula": "BaCl2", "space_group": "Pnma", "share_of_atoms": 0.333, "formation_energy_eV_per_atom": -3.03, "structure_is_from": "the Materials Project"}, {"formula": "CdCl2", "space_group": "R-3m", "share_of_atoms": 0.333, "formation_energy_eV_per_atom": -1.429, "structure_is_from": "the Materials Project"}, {"formula": "MgCl2", "space_group": "R-3m", "share_of_atoms": 0.333, "formation_energy_eV_per_atom": -2.229, "structure_is_from": "the Materials Project"}], "energy_above_that_mixture_meV_per_atom": 41}, "notes_on_the_results": {"notes": ["Through its 6 Cl, Ba shares corners with 6 Mg and 6 Cd. Through its 6 Cl, Mg shares edges with 3 Cd, and corners with 6 Ba. Through its 6 Cl, Cd shares edges with 3 Mg, and corners with 6 Ba.", "No moments survive from a start with parallel spins.", "The band gap is direct, at Γ."], "on_the_method": {"known_error": "On compounds with a large volume per atom in our tests, it missed measured formation enthalpies by 0.06 eV per atom and volumes by 1.7% on average. Its competing phases and elements may have used any of our builds. Put on one zero, their energies agreed within 0.13 meV per atom in nine of ten, but about one magnetic run in fifty ended in another state."}}, "run_times": {"relaxation_and_ground_state": ["The learned potential PET-MAD, first guess at the structure, which DFT may not use (18 atoms): 14 s on 4 vCPUs (AMD EPYC).", "r²SCAN+rVV10 single point (18 atoms, 32 k-points, spin-polarised): 26 s on 4 vCPUs (Intel Xeon).", "r²SCAN+rVV10 single point (18 atoms, 108 k-points): 13 s on 16 vCPUs (Intel Xeon).", "r²SCAN+rVV10 relaxation (18 atoms, 32 k-points, 6 steps): 14 s on 16 vCPUs (Intel Xeon).", "r²SCAN+rVV10 single point with band energies (18 atoms, 32 k-points, bands at 30 k-points): 14 s on 16 vCPUs (Intel Xeon).", "r²SCAN+rVV10 single point with band energies (18 atoms, 32 k-points, bands at 3 k-points): 16 s on 4 vCPUs (Intel Xeon).", "Together these used 15 vCPU-minutes."]}}